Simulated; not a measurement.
{"formula": "AgNiPdO4", "space_group": "Imma", "property": "magnetic ordering temperature, exchange couplings and magnons", "method": {"name": "r²SCAN linear response, with a classical Monte Carlo", "program": "The DFT code and UppASD 6.0.2"}, "notes": ["The spins are turned slightly, with all the electrons free to relax, and the energy is mapped on E = −Σ J e·e over pairs of unit vectors, so a positive J favours parallel spins.", "The response leaves out the U with which the crystal was relaxed.", "The Curie–Weiss temperature is much rougher than an ordering temperature, and can have the wrong sign where couplings compete.", "A coupling's neighbours are the number of such pairs that an atom of its first site has, on average.", "The remaining notes are on the crystal's structure and ground state.", "r²SCAN+U can choose the wrong magnetic order, or give one to a crystal that really has none."], "caution": "Some of these results are doubtful; see the notes after them.", "structure": {"cell": {"a": 5.882, "b": 6.222, "c": 8.915}, "sites": [["Ag", "4e", 0, 0.25, 0.6503], ["Ni", "4c", 0.25, 0.25, 0.25], ["Pd", "4a", 0, 0, 0], ["O", "8h", 0, 0.0466, 0.2238], ["O", "8i", 0.2193, 0.25, 0.0127]], "relaxed_in": "r²SCAN+U (U = 2.4 eV on Ni)", "starting_structure": "a calculated one from the Alexandria database"}, "values": {"curie_temperature_K": 82, "mean_field_temperature_K": 100, "curie_weiss_temperature_K": 100, "model_keeps_the_order": true, "magnon_bandwidth_meV": 80, "spin_wave_stiffness_meV_Å2": 262, "exchange_stiffness_pJ_per_m": 1.3, "mean_spins_with_what_they_induce_μB": {"Ni": 1.0}, "chief_couplings": [{"pair": "Ni–Ni", "distance_Å": 2.94, "neighbours": 2, "J_meV": 3.46}, {"pair": "Ni–Ni", "distance_Å": 5.44, "neighbours": 4, "J_meV": -0.15}, {"pair": "Ni–Ni", "distance_Å": 5.88, "neighbours": 2, "J_meV": 0.84}, {"pair": "Ni–Ni", "distance_Å": 6.18, "neighbours": 4, "J_meV": 2.75}, {"pair": "Ni–Ni", "distance_Å": 6.18, "neighbours": 4, "J_meV": 0.19}, {"pair": "Ni–Ni", "distance_Å": 6.22, "neighbours": 2, "J_meV": 2.03}, {"pair": "Ni–Ni", "distance_Å": 6.88, "neighbours": 4, "J_meV": 0.34}]}, "ground_state": {"method": "r²SCAN+U", "program": "dft", "energy_above_hull_meV_per_atom": null, "magnetic_order": "ferromagnetic"}, "notes_on_the_results": {"notes": ["An oxide or a halide without a gap is often a false metal, whose couplings can be far from the real crystal's.", "In this calculation it is a metal.", "All of one atom's couplings add up to: Ni +25.9 meV. The model fades them out between 12 and 24 Å, and each sum is of the faded ones, though the chief couplings are given whole.", "In the model this order is stable against every small turn, so no spiral, canting or other order lies lower.", "Moments this small change their size as they turn, which the model leaves out, so the temperatures may be wrong by a factor of two or more.", "The magnons are from linear spin-wave theory without anisotropy. Their stiffness is the geometric mean of three principal values that run from 200 to 330 meV Å². The higher magnons would be broadened by the electrons' spin flips. The model holds these small moments at a fixed size, so its magnons may be far off.", "The response is on a k-mesh of 600 points, with a smearing of 0.1 eV.", "A metal's distant couplings converge slowly. In our test on 142 metals of up to 16 atoms, by the force theorem, a k-mesh 1.5 times as fine, with the couplings faded out by 36 Å, changed the mean-field temperature by a median 1%. It changed those stiffnesses and magnon speeds that we would give as values by a median 3%, and one in ten by over 14%, and it reversed the order's stability against small turns in 9 of the metals.", "The remaining notes are on the crystal's structure and ground state.", "The energy above the hull isn't given, since it didn't pass our checks.", "The crystal comes out as a metal with its U, which suits insulators: a U favours moments, and an order of charges or orbitals that would open a gap can be missed."]}, "run_times": {"this_property": ["r²SCAN single point (14 atoms, 5×5×5 k-mesh, spin-polarised, light settings): 28 s on 4 vCPUs (AMD EPYC).", "r²SCAN single point with exchange couplings (14 atoms, 600 k-points, spin-polarised): 11 min on 8 vCPUs (Intel Xeon).", "UppASD, classical Heisenberg Monte Carlo temperature scan with the model's ground state and spin waves (2 spins and 718 couplings per cell, supercells of some thousands of spins): 3.4 min on 2 vCPUs (AMD EPYC).", "Together these used 1.7 vCPU-hours."]}}